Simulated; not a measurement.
{"formula": "CsHg(SO4)2", "space_group": "P-3", "property": "relaxed structure and formation energy", "method": {"name": "r²SCAN", "program": "dft", "known_error": "On oxides and halides in our tests, it missed measured formation enthalpies by 0.07 eV per atom and volumes by 1% on average. Its competing phases and elements may have used any of our builds. Put on one zero, their energies agreed within 0.13 meV per atom in nine of ten, but about one magnetic run in fifty ended in another state."}, "notes": ["A learned potential took the relaxation's first steps, and DFT finished it. No distortion of lower symmetry was looked for, except any that an order of spins or orbitals brings, so the crystal may be unstable against one.", "The values with spin–orbit coupling rest on a further run, with no atom moved and the spins started along c. All the others leave it out.", "The hull is built from a list of measured and predicted phases of these elements, in the same method. Most of those were relaxed by a learned potential and then loosely by DFT, which in a few left the potential's cell as it was.", "The states at the Fermi level are averaged over about 0.1 eV.", "A label such as O1 counts that element's sites, in the structure's order.", "Our list of phases has no other structure of this formula, so none was compared.", "Without a U, r²SCAN can turn an insulating oxide or halide with moments into a metal.", "r²SCAN can give a metal moments that are too large, or that the real one lacks, and can choose the wrong order."], "caution": "Some of these results are doubtful; see the notes after them.", "values": {"formation_energy_eV_per_atom": -1.32, "energy_above_hull_meV_per_atom": 77, "cohesive_energy_eV_per_atom": 3.8, "band_gap_eV": 0.0, "states_at_fermi_level_per_eV_per_atom": 0.41, "unenhanced_sommerfeld_coefficient_mJ_per_K2_per_mol_of_atoms": 0.97, "density_g_per_cm3": 4.39, "volume_Å3_per_atom": 16.58, "magnetic_order": "ferromagnetic", "kind_of_order_is_decided_in_this_method": false, "net_moment_μB_per_formula_unit": 1.0, "formation_energy_with_spin_orbit_eV_per_atom": -1.318, "band_gap_with_spin_orbit_eV": 0.0, "states_at_fermi_level_with_spin_orbit_per_eV_per_atom": 0.41, "dimensions_of_bonding": 3, "is_polar": false, "nearest_neighbours_Å": {"S–O": 1.46, "Hg–O": 2.3, "Cs–O": 3.13}, "neighbours": {"Cs": "12 O (6 at 3.13 and 6 at 3.65 Å)", "Hg": "6 O at 2.30 Å [HgO₆ octahedron, angles 87 to 93°]", "S": "4 O (1 at 1.46 and 3 at 1.49 Å)", "O1": "1 S at 1.46 Å and 3 Cs at 3.13 Å", "O2": "1 S at 1.49 Å, 1 Hg at 2.30 Å (S–O–Hg 131°) and 1 Cs at 3.65 Å"}, "shortest_distances_of_other_pairs_Å": {"Cs–S": 3.93}, "lowest_mixture_of_other_formulas": [{"formula": "HgSO4", "space_group": "Pmn2_1", "share_of_atoms": 0.5, "formation_energy_eV_per_atom": -1.135, "structure_is_from": "the Materials Project"}, {"formula": "Cs2S2O7", "space_group": "P-1", "share_of_atoms": 0.458, "formation_energy_eV_per_atom": -1.809, "structure_is_by_analogy": true}, {"formula": "O2", "space_group": "C2/m", "share_of_atoms": 0.042, "formation_energy_eV_per_atom": -0.028, "structure_is_from": "the Materials Project"}], "energy_above_that_mixture_meV_per_atom": 77}, "structure": {"cell": {"a": 5.021, "c": 9.111}, "sites": [["Cs", "1a", 0, 0, 0], ["Hg", "1b", 0, 0, 0.5], ["S", "2d", "1/3", "2/3", 0.2907], ["O", "2d", "1/3", "2/3", 0.1305], ["O", "6g", 0.0539, 0.3881, 0.3461]], "relaxed_in": "r²SCAN", "before_relaxation": {"source": "a calculated one from the Alexandria database", "space_group": "P-3", "cell": {"a": 5.145, "c": 9.246}, "sites": [["Cs", "1a", 0, 0, 0], ["Hg", "1b", 0, 0, 0.5], ["S", "2d", "1/3", "2/3", 0.2889], ["O", "2d", "1/3", "2/3", 0.1292], ["O", "6g", 0.064, 0.3859, 0.3417]]}}, "notes_on_the_results": {"notes": ["Through its 6 O, Hg shares corners with 6 S. Through its 4 O, S shares corners with 3 Hg. That count leaves out Cs.", "The formation energy is relative to bcc Cs, solid Hg, orthorhombic S₈ and O₂ molecules.", "The magnetic order is undecided, since a rougher run with opposed spins, which are slight within the atomic spheres, ended near or below parallel spins and wasn't followed up.", "Its Fermi level lies about 0.3 eV below a gap of about 3.5 eV, with 1 hole between them for every 12 atoms."]}, "run_times": {"relaxation_and_ground_state": ["The learned potential PET-MAD, first guess at the structure, which DFT may not use (12 atoms): 14 s on 4 vCPUs (Intel Xeon).", "r²SCAN single point, 2 runs (12 atoms): 12 s (48 k-points, spin-polarised) and 12 s (196 k-points, light settings) on 4 vCPUs (Intel Xeon).", "r²SCAN single point, 8 runs: from 5 s (12 atoms, 196 k-points, spin-polarised, light settings) to 17 s (12 atoms, 576 k-points, spin-polarised) on 16 vCPUs (Intel Xeon), summing to 77 s.", "r²SCAN relaxation (12 atoms, 243 k-points, spin-polarised, 6 steps): 13 s on 16 vCPUs (Intel Xeon).", "r²SCAN single point with band energies, 2 runs (12 atoms, 576 k-points, spin-polarised): 24 s (bands at 54 k-points) and 31 s (bands at 234 k-points) on 16 vCPUs (Intel Xeon).", "r²SCAN single point with density of states (12 atoms, 144 k-points, 1,152-point k-mesh for the density of states, spin-polarised): 16 s on 16 vCPUs (Intel Xeon).", "r²SCAN+SOC single point with density of states (12 atoms, 144 k-points, 1,152-point k-mesh for the density of states): 33 s on 16 vCPUs (Intel Xeon).", "Together these used 54 vCPU-minutes."]}}